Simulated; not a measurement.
{"fragment": "CHC(CF3)O", "formula": "C3HOF3", "face": "Rh(100)", "about": "Part of a network of reactions for the thermal atomic layer deposition of Rh on itself. The slab was cut from the crystal at rev-vdW-DF2's lattice (a = 3.811 Å), and is 7.6 Å thick, with its lowest 60% of atoms held. In rev-vdW-DF2 its surface energy is 14% above that of the lowest face that was tried, (111). In rev-vdW-DF2's tests of this slab with Cl, CO and an adatom, a finer k-mesh than the energies' moved an energy of adsorption by up to 0.01 eV (0.6%), a wider cell (where the site was the same) by 0.007 eV (0.4%), and more held layers by 0.02 eV (1.1%), where the percentages are of those energies' mean size.", "method": "Plane-wave PAW DFT. rev-vdW-DF2 made the structures and vibrations, from starts that learned potentials proposed, and r²SCAN+rVV10, optB88-vdW and RPBE are single points on those structures. optB88-vdW is close kin to rev-vdW-DF2, so their agreement shows little, and RPBE has no dispersion, so it binds large fragments too weakly. A star marks what is adsorbed. Each fragment is alone in its cell on a clean face, where a film that grows is crowded and rough. Energies are electronic, with no zero-point energy unless they say so. The slab is Rh80, with its lowest 48 atoms held, in a cell of 1.16 nm² by 25 Å, with a dipole correction. Its k-mesh is 2×2 shifted for structures and 3×3 for energies, which are extrapolated from a Gaussian smearing of 0.2 eV. Each energy had a search for lower electronic states. rev-vdW-DF2's also tested for a magnet, and the other methods have spin only where it found one. Free molecules and solids were relaxed in rev-vdW-DF2 too, in cells and meshes of their own, and each method has one cutoff for them and the slab. Atoms count as bonded within 1.22 times the sum of their covalent radii plus 0.1 Å, and hollows of different stacking aren't told apart. Wavenumbers are with the slab held still, so by the reduced mass the stretch of a bond to one of its atoms is too low, by up to about half where that atom is much the lighter.", "search": "The learned potential PET-MAD relaxed 112 starts, which were made by docking it at random sites. It then tried 96 changes to the lowest. Another learned potential relaxed 144 more starts. DFT relaxed 3 of the proposed structures.", "known_errors": ["Against 9 binding energies of H, O and small molecules on Ru, Rh and Ir, derived from measurements, the mean absolute error was 0.33 eV (29% of the mean size) in rev-vdW-DF2, 0.49 (43%) in r²SCAN+rVV10, 0.33 (29%) in optB88-vdW and 0.29 (25%) in RPBE. In rev-vdW-DF2, all of them were too strong. RPBE's error is mostly that of NH₃ and two alkanes, which it binds too weakly or not at all. In rev-vdW-DF2, 7 differences between them of over 0.2 eV (0.61 on average) were 25% off, and 100% had the right sign. So rev-vdW-DF2 missed our pass mark (0.2 eV and 25%, with differences under 50% off and 85% right in sign). Trends between faces are barely tested. No measured case had a halogen, a precursor or a large ligand, or was on Mo or a compound.", "A random 75 early fragments were searched again, about three times as hard and from another seed. In rev-vdW-DF2 that found a state over 0.1 eV lower (3% of a mean formation energy) in 6 of them, by at most 0.8 eV. The larger ones among them had had about 50 to 65 starts on PET-MAD, where later ones have 112."], "first_starts_that_became_something_else_on_PET-MAD": {"CHC(CF)O* + 2 F*": 2}, "formation_energy_eV": {"reaction": "3 CH4(g) + H2O(g) + 3 HF(g) → CHC(CF3)O* + 8 H2(g)", "rev-vdW-DF2": 4.21, "r²SCAN+rVV10": 4.31, "optB88-vdW": 4.08, "RPBE": 6.1, "range": "2.02 eV, 43% of their mean size (0.23 eV without RPBE)", "signs": "agree"}, "in_rev-vdW-DF2": {"bonded": "C to 2 Rh; C to 1 Rh; O to 2 Rh", "bonds_to_the_slab_Å": {"C1–Rh(s)": [1.99, 2.11], "C3–Rh(s)": [2.32], "O4–Rh(s)": [2.08, 2.17]}, "own_bonds_Å": {"C1–H2": 1.1, "C1–C3": 1.42, "C3–O4": 1.35, "C3–C5": 1.53, "C5–F6": 1.35, "C5–F7": 1.36, "C5–F8": 1.35}, "bader_charge_e": -0.71, "bader_charges_e": {"C1": -0.21, "H2": 0.08, "C3": 0.52, "O4": -0.98, "C5": 1.76, "F6": -0.64, "F7": -0.61, "F8": -0.63}, "work_function_eV": {"clean": 5.37, "with_it": 5.57}, "d_band_centre_of_the_bonded_atoms_when_clean_eV": -1.69, "largest_move_of_a_slab_atom_Å": 0.15, "wavenumbers_cm-1": "40 48 60 139 166 186 311 360 390 443 488 535 599 625 649 750 767 973 1070 1106 1125 1211 1316 3017", "structure_Å": "C1 0.00 0.00 1.61; H2 -0.04 0.85 2.31; C3 -0.67 -1.20 1.96; O4 -0.25 -2.43 1.61; C5 -1.57 -1.25 3.20; F6 -2.54 -2.18 3.10; F7 -0.82 -1.56 4.29; F8 -2.16 -0.05 3.44; Rh(s) 1.25 0.01 0.06; Rh(s) -1.52 -0.02 0.15; Rh(s) 1.25 -2.71 0.07; Rh(s) -1.58 -2.76 0.05"}, "run_times": ["a search for a fragment's poses with the learned potential PET-MAD (88 atoms): 777 s on 16 vCPUs (Intel Xeon).", "relaxations with a learned potential, and not DFT (88 atoms): 11 s on one shared H100.", "rev-vdW-DF2 relaxation of a slab, 4 runs (80 to 88 atoms): 67 to 191 s each on 16 vCPUs (AMD EPYC, Intel Xeon).", "rev-vdW-DF2 single point on a slab, with a search for lower electronic states, 3 runs (80 to 88 atoms): 36 to 1,343 s each on 16 vCPUs (AMD EPYC, Intel Xeon).", "r²SCAN+rVV10 single point on a slab, with a search for lower electronic states, 2 runs (80 to 88 atoms): 157 to 353 s each on 16 vCPUs (AMD EPYC, Intel Xeon).", "optB88-vdW single point on a slab, with a search for lower electronic states, 2 runs (80 to 88 atoms): 58 to 129 s each on 16 vCPUs (AMD EPYC, Intel Xeon).", "RPBE single point on a slab, with a search for lower electronic states, 2 runs (80 to 88 atoms): 59 to 153 s each on 16 vCPUs (AMD EPYC, Intel Xeon).", "rev-vdW-DF2 force constants of an adsorbate by finite differences in the DFT code, 2 runs (88 atoms): 468 to 2,136 s each on 16 vCPUs (AMD EPYC, Intel Xeon)."]}